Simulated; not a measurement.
{"formula": "Y3RhIr2In3", "space_group": "P-62m", "property": "Mössbauer parameters", "of": {"nucleus": "193Ir"}, "method": {"name": "r²SCAN", "program": "dft", "known_error": "These runs use's own PAW data, which differ from the ground state's."}, "notes": ["Spin–orbit coupling is left out, which can move the gradients at and beside Ir and In. In our tests it moved some heavy elements' by next to nothing, and Bi's in Bi₂Se₃ by over half."], "structure": {"cell": {"a": 7.492, "c": 3.913}, "sites": [["Y", "3f", 0.4094, 0, 0], ["Rh", "1a", 0, 0, 0], ["Ir", "2d", "1/3", "2/3", 0.5], ["In", "3g", 0.7457, 0, 0.5]], "relaxed_in": "r²SCAN", "starting_structure": "a calculated one from the Open Quantum Materials Database"}, "values": {"sites": {"Ir": {"isomer_shift_mm_per_s": 1.37, "quadrupole_splitting_mm_per_s": 4.36, "Vzz_1e21_V_per_m2": 28.3, "asymmetry": 0, "Vzz_axis": "along c"}}}, "ground_state": {"method": "r²SCAN", "program": "dft", "energy_above_hull_meV_per_atom": 0, "magnetic_order": "none"}, "notes_on_the_results": {"notes": ["The parameters are for atoms at rest. Velocities are for the γ ray of 73 keV. The splitting has the sign of eQVzz, for the ground level's tabulated quadrupole moment Q of +751 mb (Stone, IAEA, INDC(NDS)-0833, 2021).", "By Löwdin's projections in the DFT code, Ir's d orbitals hold 8.24 electrons, and dxy + dx²−y² − (dxz + dyz)/2 − dz² is −0.05, with z along the axis of Vzz. These counts move charge from anions to cations, so they compare only between sites with like neighbours, and to about 0.03 electron. A positive imbalance makes Vzz more positive, but uneven p orbitals, which aren't counted, often outweigh it.", "The isomer shift is against Ir metal, from the density at the nucleus by a straight line that is fitted to the measured shifts of 7 sites. So few sites make the known error itself unsure, and five of them are complex ions, which we calculated in salts of our own choice."]}, "run_times": {"this_property": ["r²SCAN single point with electric field gradients (9 atoms, 2,541 k-points): 2.7 min on 4 vCPUs (Intel Xeon).", "r²SCAN single point with electric field gradients on a coarser k-mesh as a check (9 atoms, 1,296 k-points): 36 s on 4 vCPUs (Intel Xeon).", "r²SCAN single point (9 atoms, 637 k-points): 30 s on 4 vCPUs (AMD EPYC).", "Together these used 15 vCPU-minutes."]}}